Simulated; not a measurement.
{"formula": "MgZrNi2", "space_group": "Fm-3m", "property": "magnetic ground state among collinear orders", "method": {"name": "r²SCAN", "program": "dft", "known_error": "On metals of V to Ni other than oxides and halides in our tests, it told rightly whether a magnet has a net moment or is an antiferromagnet in 82 of 96, made strong magnets' net moments 14% too large on average, and gave moments to 13 of 22 that have no magnetic order. Its competing phases and elements may have used any of our builds. Put on one zero, their energies agreed within 0.13 meV per atom in nine of ten, but about one magnetic run in fifty ended in another state."}, "notes": ["The moments are spins alone, and a site's is that within a sphere whose radius is about 0.4 of its atom's shortest bond.", "Plain r²SCAN's moments in the antiferromagnetic metals that we tested were about right where the measured ones are large, but 1 to 2 μB too high where those are about 2 μB or less. Plain r²SCAN also gives moments, small or large, to many metals that have no magnetic order."], "caution": "Some of these results are doubtful; see the notes after them.", "values": {"magnetic_order": "antiferromagnetic", "kind_of_order_is_decided_in_this_method": false, "net_moment_μB_per_formula_unit": 0.0, "site_moments_μB": {"Ni": [0.22, -0.22]}, "list_of_orders": [{"order": "the ground state's order (spins opposed in half of the Ni–Ni pairs at 3.10 Å)", "energy_meV_per_magnetic_atom": -1.7}, {"order": "no moments", "energy_meV_per_magnetic_atom": 0}]}, "structure": {"cell": {"a": 6.209}, "sites": [["Mg", "4a", 0, 0, 0], ["Zr", "4b", 0.5, 0.5, 0.5], ["Ni", "8c", 0.25, 0.25, 0.25]], "relaxed_in": "r²SCAN", "starting_structure": "a calculated one from the Materials Project"}, "ground_state": {"method": "r²SCAN", "program": "dft", "energy_above_hull_meV_per_atom": 39}, "notes_on_the_results": {"notes": ["By their coarse meshes of k-points, the list's energies can be several meV off.", "The magnetic order is undecided, since the lowest states are too close to rank with confidence. The values are for one of them. Spins are opposed in half of the Ni–Ni pairs at 3.10 Å and in half at 4.39 Å. The spins form (111) layers 1.8 Å apart, two up and two down. Only some starts reach its moments, and DFT often gives such a metal moments that the real one lacks, so this one's may not be real.", "This is the lowest state found from eight collinear starts. The list's distances and energies, per Ni, are from rougher runs with fewer k-points, on the structure relaxed from parallel spins. With the full k-points, and relaxed only where that promised a gain, this state lies 1.3 meV per Ni below the state without moments. Relaxing this order promised next to no gain, so its structure is the one to which the parallel start relaxed."]}}